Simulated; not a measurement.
{"formula": "Ag4SbTe2", "space_group": "C2", "property": "band gap", "method": {"name": "HSE06, without phonons or spin–orbit coupling, but for the values that name the coupling", "program": "dft", "known_error": "In our tests HSE06 closed several narrow gaps, of up to 0.3 eV, and an optical one of 0.75 eV. A zero can also be false where the real crystal has a lower symmetry."}, "notes": ["The calculation keeps the crystal's symmetry, so it could miss a gap that needs orbitals or charges to order, or atoms to pair.", "The remaining notes are on the crystal's structure and ground state.", "r²SCAN+rVV10 puts Cu's and Ag's filled d levels too high, so such a compound's gap is typically 0.6 to 1.1 eV too narrow, and can close."], "structure": {"cell": {"a": 13.568, "b": 8.739, "c": 5.855, "beta": 102.95}, "sites": [["Ag", "2a", 0, 0, 0], ["Ag", "2b", 0, 0.01, 0.5], ["Ag", "4c", 0.0761, 0.5135, 0.3536], ["Ag", "4c", 0.2178, 0.3225, 0.2029], ["Ag", "4c", 0.2349, 0.696, 0.2031], ["Sb", "4c", 0.0563, 0.2722, 0.8144], ["Te", "4c", 0.0746, 0.7428, 0.8199], ["Te", "4c", 0.2167, 0.0105, 0.4065]], "relaxed_in": "r²SCAN+rVV10", "starting_structure": "a calculated one from the Alexandria database"}, "values": {"band_gap_eV": 0.0, "band_gap_with_spin_orbit_eV": 0.0}, "ground_state": {"method": "r²SCAN+rVV10", "program": "dft", "energy_above_hull_meV_per_atom": 115, "band_gap_eV": 0.0, "band_gap_with_spin_orbit_eV": 0.0, "magnetic_order": "none"}, "notes_on_the_results": {"notes": ["The valence and conduction bands overlap, by at least 0.57 eV.", "When HSE06 is made self-consistent with spin–orbit coupling, any gap is still under 0.05 eV.", "The remaining notes are on the crystal's structure and ground state.", "The crystal's relaxation began in space group P1 with 14 atoms in the primitive cell, and ended within 0.03 Å of the higher symmetry of space group C2."]}, "run_times": {"this_property": ["HSE06 single point with band energies (14 atoms, 45 k-points, bands at 13 k-points): 91 s on 32 vCPUs (Intel Xeon).", "HSE06 single point (14 atoms, 45 k-points): 21 s on 32 vCPUs (AMD EPYC).", "HSE06+SOC single point with band energies (14 atoms, 45 k-points, bands at 3 k-points): 9.5 min on 16 vCPUs (AMD EPYC).", "Together these used 3.5 vCPU-hours."]}}